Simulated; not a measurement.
{"formula": "SrIr4Ge6", "space_group": "I-42m", "property": "relaxed structure and formation energy", "method": {"name": "r²SCAN", "program": "our DFT code", "known_error": "On alloys and other crystals with few anions or none in our tests, it missed measured formation enthalpies by 0.05 eV per atom and volumes by 1.5% on average. Its competing phases and elements may have used any of our builds. Put on one zero, their energies agreed within 0.13 meV per atom in nine of ten, but about one magnetic run in fifty ended in another state."}, "notes": ["A learned potential took the relaxation's first steps, and DFT finished it. No distortion of lower symmetry was looked for, except any that an order of spins or orbitals brings, so the crystal may be unstable against one.", "The values with spin–orbit coupling rest on a further run, with no atom moved. All the others leave it out. In our tests on six compounds, our DFT code and VASP differed by 0.01 eV per atom on average in the coupling's effect on the formation energy.", "The hull is built from a list of measured and predicted phases of these elements, in the same method. Most of those were relaxed by a learned potential and then loosely by DFT, which in a few left the potential's cell as it was.", "In our tests the cohesive energies of 22 transition metals missed by 0.4 eV per atom on average, and a compound carries its elements' errors in proportion.", "The states at the Fermi level are averaged over about 0.1 eV.", "A label such as Ge1 counts that element's sites, in the structure's order.", "The formation energy is relative to fcc Sr (ferromagnetic in r²SCAN, unlike the real metal; the moments lower that metal by about 8 meV per Sr atom), fcc Ir and diamond Ge.", "Our list of phases has no other structure of this formula, so none was compared."], "caution": "Some of these results are doubtful; see the notes after them.", "values": {"formation_energy_eV_per_atom": -0.468, "energy_above_hull_meV_per_atom": 10, "cohesive_energy_eV_per_atom": 5.34, "band_gap_eV": 0.0, "states_at_fermi_level_per_eV_per_atom": 0.16, "unenhanced_sommerfeld_coefficient_mJ_per_K2_per_mol_of_atoms": 0.38, "density_g_per_cm3": 10.77, "volume_Å3_per_atom": 18.12, "magnetic_order": "none", "formation_energy_with_spin_orbit_eV_per_atom": -0.451, "band_gap_with_spin_orbit_eV": 0.0, "states_at_fermi_level_with_spin_orbit_per_eV_per_atom": 0.17, "dimensions_of_bonding": 3, "is_polar": false, "nearest_neighbours_Å": {"Ir–Ge": 2.4, "Sr–Ir": 3.13}, "neighbours": {"Sr": "4 Ir at 3.13 Å and 12 Ge (4 at 3.18, 4 at 3.33 and 4 at 3.56 Å)", "Ir": "6 Ge at 2.40 to 2.58 Å, 2 Ir at 2.85 Å and 1 Sr at 3.13 Å", "Ge1": "4 Ir at 2.58 Å, 4 Ge at 3.03 Å and 2 Sr at 3.33 Å", "Ge2": "4 Ir (1 at 2.40, 2 at 2.52 and 1 at 2.55 Å), 3 Ge (2 at 3.03 and 1 at 3.24 Å) and 2 Sr at 3.18 and 3.56 Å"}, "lowest_mixture_of_other_formulas": [{"formula": "Ir4Ge5", "space_group": "P-4c2", "share_of_atoms": 0.545, "formation_energy_eV_per_atom": -0.355, "structure_is_from": "the Materials Project"}, {"formula": "SrIrGe3", "space_group": "I4mm", "share_of_atoms": 0.303, "formation_energy_eV_per_atom": -0.576, "structure_is_from": "the Materials Project"}, {"formula": "SrIr2Ge2", "space_group": "I4/mmm", "share_of_atoms": 0.151, "formation_energy_eV_per_atom": -0.721, "structure_is_from": "the Materials Project"}], "energy_above_that_mixture_meV_per_atom": 10}, "structure": {"cell": {"a": 6.663, "c": 8.979}, "sites": [["Sr", "2a", 0, 0, 0], ["Ir", "8i", 0.1782, 0.1782, 0.4119], ["Ge", "4c", 0, 0.5, 0], ["Ge", "8i", 0.1718, 0.1718, 0.6954]], "relaxed_in": "r²SCAN", "before_relaxation": {"source": "a calculated one from the Open Quantum Materials Database", "space_group": "I-42m", "cell": {"a": 6.718, "c": 9.068}, "sites": [["Sr", "2a", 0, 0, 0], ["Ir", "8i", 0.1785, 0.1785, 0.4124], ["Ge", "4c", 0, 0.5, 0], ["Ge", "8i", 0.1706, 0.1706, 0.6967]]}}, "notes_on_the_results": {"notes": ["In a separate calculation of its elastic constants at 0 K, a strain lowered the structure's energy, so it came out mechanically unstable. These values are for it undistorted.", "The relaxed crystal is itself among the listed phases, one from OQMD.", "No lower state came from starting with parallel spins."]}, "run_times": {"relaxation_and_ground_state": ["The learned potential PET-MAD, first guess at the structure, which DFT may not use (11 atoms): 11 s on 4 vCPUs (AMD EPYC).", "Our DFT code, r²SCAN single point, 5 runs (11 atoms): from 11 s (75 k-points, spin-polarised) to 53 s (192 k-points, spin-polarised, light settings) on 4 vCPUs, summing to 1.8 min.", "Our DFT code, r²SCAN relaxation (11 atoms, 192 k-points, 5 steps): 28 s on 4 vCPUs (Intel Xeon 6975P-C).", "Our DFT code, r²SCAN single point with band energies (11 atoms, 6×6×6 k-mesh, bands at 106 k-points): 43 s on 4 vCPUs (Intel Xeon 6975P-C).", "Our DFT code, r²SCAN single point with density of states (11 atoms, 5×5×5 k-mesh, 10×10×10 k-mesh for the density of states): 29 s on 4 vCPUs (Intel Xeon 6975P-C).", "Our DFT code, r²SCAN+SOC single point with density of states (11 atoms, 5×5×5 k-mesh, 10×10×10 k-mesh for the density of states): 4.0 min on 4 vCPUs (Intel Xeon Platinum 8488C).", "Together these used 30 vCPU-minutes."]}}